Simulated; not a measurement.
{"formula": "TlBi3O4I2", "space_group": "Amm2", "property": "effective masses", "method": {"name": "r²SCAN without spin–orbit coupling or phonons, as the bare bands' conductivity masses, averaged over each edge's carriers at 300 K", "program": "The DFT code and BoltzTraP2 26.3.1", "known_error": "Without spin–orbit coupling, masses in compounds of Tl, Pb, Bi, Po or At can be far off, and in our tests on two lead chalcogenides were about four times the measured ones or more."}, "notes": ["A carrier's mass is the harmonic mean over directions.", "The distance to the next band is the least at one k-point, among the states within 0.1 eV of the edge.", "Spin–orbit coupling on its heavy atoms can change the masses markedly.", "Coordinates of k are in the reciprocal axes of the conventional cell.", "The remaining notes are on the crystal's structure and ground state.", "The gap in r²SCAN is typically 20 to 30% too narrow, by our tests.", "With spin–orbit coupling a gap in r²SCAN is usually too narrow, so it needn't be nearer the real one than the gap without."], "structure": {"cell": {"a": 5.732, "b": 5.715, "c": 14.241}, "sites": [["Tl", "2a", 0, 0, 0], ["Bi", "2a", 0, 0, 0.3051], ["Bi", "2b", 0.5, 0, 0.4575], ["Bi", "2b", 0.5, 0, 0.8056], ["O", "8f", 0.2635, 0.2365, 0.3804], ["I", "2a", 0, 0, 0.6629], ["I", "2b", 0.5, 0, 0.149]], "relaxed_in": "r²SCAN", "starting_structure": "a calculated one, made by putting other elements into a structure from the Materials Project or the Crystallography Open Database and relaxing it with the learned potential PET-OMat"}, "values": {"electron_mass_mₑ": 0.35, "electron_masses_by_direction_mₑ": {"along a": 0.26, "along b": 0.26, "along c": 1.3}, "electron_density_of_states_mass_mₑ": 0.42, "effective_density_of_conduction_states_at_300_K_per_cm3": 6.9e+18, "conduction_bottom_at": "Γ", "distance_to_the_next_conduction_band_eV": 0.34, "hole_mass_mₑ": 2.1, "hole_masses_by_direction_mₑ": {"along a": 0.75, "along b": 11, "along c": 43}, "hole_density_of_states_mass_mₑ": 5.9, "effective_density_of_valence_states_at_300_K_per_cm3": 3.6e+20, "valence_top_at": "near k = (0.5, 0.4, 0)", "distance_to_the_next_valence_band_eV": 0.15}, "ground_state": {"method": "r²SCAN", "program": "dft", "energy_above_hull_meV_per_atom": 34, "magnetic_order": "none"}, "run_times": {"this_property": ["r²SCAN single point with band energies, 2 runs (10 atoms, 36 k-points): 12 s (bands at 1 k-point) and 25 s (bands at 42 k-points) on 4 vCPUs (Intel Xeon).", "r²SCAN single point with band energies, 5 runs (10 atoms, 36 k-points): from 20 s (bands at 262 k-points) to 42 s (bands at 320 k-points) on 16 vCPUs (Intel Xeon), summing to 2.3 min.", "BoltzTraP2, band interpolation and Boltzmann transport (10 atoms, 5 bands, 744 irreducible k-points): 20 s on 4 vCPUs (AMD EPYC).", "Together these used 41 vCPU-minutes."]}}